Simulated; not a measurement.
{"case": "Sb in place of Si at the interface of WSi₂(110) on Si(001)", "method": "The results below are calculated by density functional theory, and not measured. Each follows the name of its functional. The learned potential PET-MAD relaxed 261 starting structures. From its lowest and displacements of the best, r²SCAN in our DFT code (PAW, 500 eV, Gaussian smearing of 0.1 eV) relaxed 23 to 0.02 eV/Å on a shifted 3×2 k-mesh, and gave the listed sites' values on 6×4. The slab has a dipole correction. Its two ends are held, at the distance that PET-MAD's relaxation or else the clean cell gave, unless r²SCAN's stress across it was over 0.3 GPa and so reset that. HSE06, also in our DFT code, ran on the whole cell at r²SCAN's structures. Its value is its difference from r²SCAN on 3×2, added to r²SCAN's. Taking that on 2×1 instead moves the energies and shifts that are given by up to 0.03 eV. Band edges are the bulk crystal's in the same functional, placed in the cell by the potential at its atoms. For the lower density, only each region's lowest site, and any undistorted rival of a distorted one, were relaxed again by r²SCAN in a wider cell, with spin where they had it and values on 2×3. The meshes leave a change of under about 0.03 eV between the densities unresolved. A site has spin only where a moment is given. Nothing has spin–orbit coupling.", "check_against_measurements": "This method failed its check against measurements: r²SCAN missed 14 segregation and partition energies at silicides and germanides by 0.46 eV (root mean square), against 0.28 eV for guessing zero, though nearly all of those rest on one study each and about half weren't at equilibrium. Its shifts at the lowest site missed 22 measured changes in the effective barrier, mostly at unknown densities of dopant, by 0.26 eV, against 0.29 eV for guessing no change, and had the right sign for only 11 of the 15 that were 0.1 eV or more. No measurement tested the segregation energy from the semiconductor's interior, which site is lowest, the barriers themselves, or any value in HSE06 or at the lower density.", "numerical_checks": "In 24 cases at contacts, r²SCAN single points in VASP came within 0.08 eV of our DFT code's for one segregation energy each and any shift, and a finer k-mesh moved those by up to 0.04 eV. A longer search found no lower site for that energy but for a form of Se in Si that only a dense sheet can take. A slab thinner by a fifth moved four dopants' energies at one contact by up to 0.07 eV from the semiconductor's interior and 0.13 eV from the metal's.", "limits": "This is one ordered interface at 0 K, with one dopant atom in each cell. It has no steps, dislocations, vacancies, clusters or second phases, which can dominate a real sample, and nothing tests whether so much of the dopant would dissolve.", "interface": "Calculated figures here are r²SCAN's, unless another method is named. WSi₂ (C11b, space group I4/mmm, with a = 3.21 and c = 7.80 Å before straining) is laid with its (110) face on Si(001), and its [1 −1 1] direction along the semiconductor's [1 1 0]. The semiconductor has r²SCAN's own lattice, and the contact is strained to fit it, by +2.3% along that direction and −1.9% across it, with a shear strain of 0.3%. This orientation was picked because it fits a small cell, and needn't be the one in which a real film grows. The Si ends in a plane of 6 Si, with 2 bonds between those atoms. The next plane has 1 Si, and the one over it 10 Si and 5 W. At the interface, 1 Si lies off the contact's own sites, and is counted with it. The bonds from the semiconductor to the contact, up to 1.2 times the sum of the covalent radii, are 6 Si–W of 2.44 to 2.66 Å and 4 Si–Si of 2.41 to 2.55 Å. The slab has 29 Å of the semiconductor under 16 Å of the contact. The contact's far face is held on the strained crystal's sites, and is bare. Hydrogen closes every bond of the semiconductor's far face. The learned potential PET-MAD searched over where each crystal ends and how the two lie, with single atoms of W and Si added or removed, and r²SCAN relaxed 10 of its lowest structures. The lowest of those was taken. Short anneals with that potential then found no lower arrangement of the same atoms. The search may have missed a lower structure, and kept only abrupt ones, so any mixing or further reaction of the two crystals is left out. The structure wasn't compared with a measured one.", "definitions": "The segregation energy is that of the cell with Sb on the lowest site found at the interface, less that with it on the lowest found in one side's interior, both in place of Si. It is negative where the dopant prefers the interface, which reaches from about 3.6 Å under the boundary to 3.3 Å over it. The boundary is the height at which Si, below, meets WSi₂. The energies in sites count from that lowest site at the interface. Every cell is neutral and has one dopant, so in an interior too the dopants form a sheet. Its carriers can pass to the other side, 1 to 2 nm away, so that reference isn't a bulk crystal's at a set Fermi level. The shift is the doped cell's barrier for electrons less the clean cell's, from the electrostatic potential at the deep atoms of each side, so that it includes any band bending in the first 1 to 2 nm. The barrier for holes changes by as much the other way. A barrier lies between the Fermi level and a band edge of bulk Si, and is negative where the Fermi level is in that band. Sb was also tried in place of W or as an interstitial, with DFT only where the potential put that near the lowest. Sites that replace different atoms are compared at the chemical potentials that the crystals Si and WSi₂ set.", "warnings": ["Some of these results are doubtful; see the notes after them."], "dopant_density_in_1e14_per_cm2": 1.12, "segregation_energy_eV": {"from the interior of Si": {"r2SCAN": -0.89, "HSE06": -0.97}, "from the interior of WSi₂": {"r2SCAN": -2.45, "HSE06": -2.41}}, "electron_barrier_shift_eV": {"r2SCAN": -0.14, "HSE06": -0.2}, "lowest_site_at_the_interface": {"relaxed_in": "r2SCAN", "place": "the first atomic layer of Si", "sort": "in place of Si", "height_over_the_boundary_A": -0.3, "neighbours": "3 Si at 2.53 to 2.79 Å and 1 W at 2.72 Å", "replaces_atom": 131}, "partition_energy_eV": {"inside WSi₂ less inside Si": {"r2SCAN": 1.55, "HSE06": 1.44}}, "barriers_eV": {"r2SCAN": {"clean": {"for electrons": 0.59, "for holes": 0.19}, "doped": {"for electrons": 0.45, "for holes": 0.33}}, "HSE06": {"clean": {"for electrons": 0.83, "for holes": 0.32}, "doped": {"for electrons": 0.63, "for holes": 0.52}}}, "at_a_lower_density_in_r2SCAN": {"dopant_density_in_1e14_per_cm2": 0.56, "segregation_energy_eV": {"from the interior of Si": -0.78, "from the interior of WSi₂": -2.45}, "electron_barrier_shift_eV": -0.06, "neighbours_at_the_interface": "3 Si at 2.54 to 2.78 Å and 1 W at 2.72 Å"}, "sites": [{"relaxed_in": "r2SCAN", "place": "the interior of Si", "sort": "in place of Si", "height_over_the_boundary_A": -13.7, "neighbours": "4 Si at 2.56 to 2.57 Å", "replaces_atom": 64, "counts_as_the_interface": false, "energy_eV": {"r2SCAN": 0.89, "HSE06": 0.97}, "raises_the_upper_ends_levels_against_the_lowers_by_eV": {"r2SCAN": 0.68}}, {"relaxed_in": "r2SCAN", "place": "the seventh atomic layer of Si", "sort": "in place of Si", "height_over_the_boundary_A": -8.3, "neighbours": "4 Si at 2.56 to 2.57 Å", "replaces_atom": 108, "counts_as_the_interface": false, "energy_eV": {"r2SCAN": 0.7}, "raises_the_upper_ends_levels_against_the_lowers_by_eV": {"r2SCAN": 0.64}}, {"relaxed_in": "r2SCAN", "place": "the third atomic layer of Si", "sort": "in place of Si", "height_over_the_boundary_A": -2.8, "neighbours": "4 Si at 2.54 to 2.62 Å", "replaces_atom": 118, "counts_as_the_interface": true, "energy_eV": {"r2SCAN": 0.3, "HSE06": 0.37}, "electron_barrier_shift_eV": {"r2SCAN": -0.28, "HSE06": -0.36}}, {"relaxed_in": "r2SCAN", "place": "the second atomic layer of Si", "sort": "in place of Si", "height_over_the_boundary_A": -1.4, "neighbours": "4 Si at 2.57 to 2.67 Å", "replaces_atom": 119, "counts_as_the_interface": true, "energy_eV": {"r2SCAN": 0.09}, "electron_barrier_shift_eV": {"r2SCAN": -0.25}}, {"relaxed_in": "r2SCAN", "place": "the first atomic layer of Si", "sort": "in place of Si", "height_over_the_boundary_A": -0.3, "neighbours": "3 Si at 2.52 to 2.74 Å and 1 W at 2.70 Å", "replaces_atom": 114, "counts_as_the_interface": true, "energy_eV": {"r2SCAN": 0.07, "HSE06": 0.11}, "electron_barrier_shift_eV": {"r2SCAN": -0.06, "HSE06": -0.05}}, {"relaxed_in": "r2SCAN", "place": "the first atomic layer of Si", "sort": "in place of Si", "height_over_the_boundary_A": -0.3, "neighbours": "3 Si at 2.53 to 2.79 Å and 1 W at 2.72 Å", "replaces_atom": 131, "counts_as_the_interface": true, "energy_eV": {"r2SCAN": 0.0, "HSE06": 0.0}, "electron_barrier_shift_eV": {"r2SCAN": -0.14, "HSE06": -0.2}}, {"relaxed_in": "r2SCAN", "place": "the first atomic layer of Si", "sort": "in place of Si", "height_over_the_boundary_A": -0.2, "neighbours": "3 Si at 2.52 to 2.67 Å and 1 W at 2.72 Å", "replaces_atom": 190, "counts_as_the_interface": true, "energy_eV": {"r2SCAN": 0.08}, "electron_barrier_shift_eV": {"r2SCAN": -0.03}}, {"relaxed_in": "r2SCAN", "place": "the interior of WSi₂", "sort": "in place of Si", "height_over_the_boundary_A": 8.9, "neighbours": "5 Si at 2.62 to 2.74 Å and 5 W at 2.63 to 2.71 Å", "replaces_atom": 203, "counts_as_the_interface": false, "energy_eV": {"r2SCAN": 2.45, "HSE06": 2.41}}], "change_in_an_electrons_potential_energy": {"about": "In r²SCAN, with the dopant on that lowest site: the median over the other atoms in slices of 4 Å, against the deep atoms of Si.", "height_over_the_boundary_A": [-29, -26, -22, -18, -14, -10, -6, -2, 2, 6, 10, 15], "eV": [0.0, 0.0, 0.0, 0.0, 0.0, 0.0, -0.01, 0.02, 0.1, 0.11, 0.13, 0.16]}, "structures": {"about": "Cartesian positions in Å, both relaxed in r²SCAN. The doped one has the lowest site at the interface, and began from PET-MAD's relaxed structure. Atoms count from 1.", "cell": [[-7.6993, 0.0, 0.0], [-3.8496, -11.5489, 0.0], [0.0, 0.0, 58.7165]], "boundary_z": 36.51, "held_atoms": [1, 2, 9, 10, 17, 18, 25, 26, 33, 34, 41, 42, 49, 50, 51, 52, 53, 54, 55, 56, 57, 58, 59, 60, 196, 198, 199, 200, 201, 202, 208, 210, 211, 212, 213, 214, 220, 222, 223, 224, 225, 226, 232, 234, 235, 236, 237, 238, 244, 246, 247, 248, 249, 250], "clean": ["Si -3.859 -9.932 7.873", "Si -5.785 -1.885 9.159", "Si -9.632 -11.513 10.518", "Si -3.857 -3.852 11.878", "Si -3.856 -1.927 13.238", "Si -1.930 -5.773 14.601", "Si -1.929 -3.848 15.961", "Si -7.703 -7.699 17.323", "Si -3.859 -6.082 7.873", "Si -9.634 -9.584 9.159", "Si -9.632 -7.663 10.518", "Si -3.857 -0.002 11.878", "Si -7.705 -9.626 13.239", "Si -1.930 -1.924 14.600", "Si -1.929 0.001 15.960", "Si -7.703 -3.848 17.323", "Si -7.709 -9.932 7.874", "Si -1.935 -1.885 9.159", "Si -5.782 -11.513 10.518", "Si -7.707 -3.852 11.878", "Si -7.705 -1.927 13.238", "Si -5.780 -5.773 14.601", "Si -5.778 -3.848 15.961", "Si -3.853 -7.699 17.323", "Si -7.709 -6.082 7.873", "Si -5.784 -9.584 9.159", "Si -5.782 -7.664 10.518", "Si -0.007 -0.002 11.878", "Si -3.856 -9.626 13.239", "Si -5.780 -1.924 14.599", "Si -5.779 0.001 15.960", "Si -3.853 -3.848 17.323", "Si -7.709 -2.233 7.873", "Si -5.784 -5.735 9.158", "Si -5.783 -3.814 10.518", "Si -3.857 -7.701 11.878", "Si -3.856 -5.776 13.239", "Si -9.630 -9.623 14.600", "Si -9.628 -7.698 15.961", "Si -3.853 0.001 17.321", "Si -3.860 -2.232 7.873", "Si -1.935 -5.735 9.158", "Si -1.933 -3.814 10.518", "Si -7.707 -7.701 11.878", "Si -7.705 -5.776 13.239", "Si -5.780 -9.623 14.600", "Si -5.778 -7.698 15.961", "Si -0.004 0.000 17.322", "H -3.859 -11.405 7.671", "H -3.859 -9.365 6.501", "H -3.859 -5.514 6.500", "H -3.860 -7.555 7.669", "H -7.709 -9.366 6.501", "H -7.709 -11.405 7.672", "H -7.709 -7.556 7.669", "H -7.709 -5.515 6.500", "H -7.709 -3.706 7.670", "H -7.709 -1.666 6.500", "H -3.860 -1.665 6.500", "H -3.859 -3.705 7.670", "Si -7.701 -5.773 18.683", "Si -5.776 -9.625 20.045", "Si -5.774 -7.700 21.403", "Si -3.850 -11.547 22.775", "Si -3.846 -9.618 24.134", "Si -5.771 -1.928 25.496", "Si -9.614 -11.547 26.852", "Si -3.850 -3.865 28.211", "Si -7.701 -1.923 18.684", "Si -5.776 -5.773 20.045", "Si -5.775 -3.847 21.405", "Si -3.849 -7.701 22.763", "Si -3.850 -5.778 24.123", "Si -9.616 -9.620 25.493", "Si -9.612 -7.689 26.847", "Si -7.691 -11.539 28.219", "Si -3.852 -5.773 18.683", "Si -9.626 -9.625 20.045", "Si -9.624 -7.700 21.402", "Si -3.848 0.000 22.772", "Si -7.694 -9.620 24.129", "Si -1.924 -1.926 25.498", "Si -5.771 -11.540 26.851", "Si -7.697 -3.874 28.206", "Si -3.852 -1.922 18.684", "Si -1.926 -5.773 20.045", "Si -1.926 -3.848 21.406", "Si -7.699 -7.699 22.763", "Si -7.699 -5.773 24.119", "Si -5.772 -9.613 25.496", "Si -5.778 -7.687 26.862", "Si -3.843 -11.544 28.205", "Si -7.701 -9.625 18.683", "Si -1.927 -1.923 20.046", "Si -1.924 0.001 21.410", "Si -7.699 -3.845 22.766", "Si -7.698 -1.924 24.135", "Si -5.777 -5.778 25.481", "Si -5.772 -3.863 26.847", "Si -3.836 -7.678 28.200", "Si -3.852 -9.625 18.683", "Si -5.776 -1.921 20.046", "Si -9.624 -11.547 21.411", "Si -3.850 -3.849 22.768", "Si -3.847 -1.927 24.133", "Si -1.922 -5.775 25.478", "Si -1.925 -3.862 26.849", "Si -7.703 -7.688 28.235", "Si -3.843 -1.934 29.552", "Si -1.915 -5.759 30.998", "Si -1.865 -3.809 32.357", "Si -7.686 -7.743 33.698", "Si -7.615 -5.819 35.029", "Si -5.830 -9.978 36.377", "Si -7.712 -9.616 29.594", "Si -1.910 -1.951 30.899", "Si -1.946 -0.008 32.196", "Si -7.570 -3.871 33.666", "Si -7.629 -1.985 35.102", "Si -7.695 -1.941 29.536", "Si -5.743 -5.791 30.966", "Si -5.698 -3.829 32.271", "Si -3.848 -7.702 33.745", "Si -3.809 -5.706 35.059", "Si -9.666 -10.299 36.232", "Si -3.846 -9.600 29.543", "Si -5.777 -1.930 30.890", "Si -5.871 -0.021 32.250", "Si -3.818 -3.772 33.709", "Si -3.863 -1.732 34.974", "Si -9.541 -5.638 36.378", "Si -3.825 -5.777 29.597", "Si -9.660 -9.606 30.946", "Si -9.631 -7.699 32.352", "Si -7.743 -11.502 33.479", "Si -7.717 -9.713 34.992", "Si -2.394 -0.835 36.584", "Si -7.690 -5.770 29.617", "Si -5.753 -9.601 30.909", "Si -5.754 -7.723 32.338", "Si -0.096 -0.054 33.645", "Si -3.905 -9.700 35.030", "Si -5.749 -1.143 36.285", "Si -4.733 -11.378 38.535", "W -2.192 -2.159 38.755", "Si -6.703 -10.239 40.854", "Si -3.483 -9.100 38.624", "W -4.146 -0.997 40.884", "Si -8.623 -9.089 43.136", "Si -5.411 -7.937 40.877", "W -9.902 -11.409 43.165", "Si -7.344 -6.800 43.137", "Si -4.757 -2.187 38.504", "W -6.052 -4.476 38.666", "Si -6.702 -0.994 40.865", "Si -7.362 -11.358 38.553", "W -7.973 -3.323 40.913", "Si -4.770 -11.390 43.148", "Si -9.256 -10.248 40.815", "W -2.205 -2.167 43.164", "Si -3.492 -9.110 43.139", "Si -4.733 -6.825 38.533", "W -6.044 -9.110 38.731", "Si -6.699 -5.640 40.864", "Si -3.510 -4.477 38.669", "W -7.990 -7.931 40.917", "Si -8.619 -4.470 43.154", "Si -5.409 -3.320 40.867", "W -9.910 -6.786 43.174", "Si -7.334 -2.177 43.144", "Si -8.592 -4.513 38.668", "W -9.892 -6.735 38.684", "Si -2.860 -3.321 40.901", "Si -7.336 -2.198 38.634", "W -4.142 -5.634 40.918", "Si -4.769 -2.151 43.139", "Si -1.560 -0.989 40.881", "W -6.057 -4.475 43.172", "Si -7.344 -11.418 43.130", "Si -8.620 -9.021 38.434", "W -9.916 -11.390 38.593", "Si -2.854 -7.940 40.876", "Si -7.331 -6.887 38.595", "W -4.119 -10.256 40.919", "Si -4.773 -6.778 43.153", "Si -9.274 -5.647 40.875", "W -6.057 -9.100 43.171", "Si -3.493 -4.490 43.149", "Si -1.346 -3.157 36.653", "Si -5.716 -5.312 36.401", "Si -2.846 -7.933 45.414", "W -4.130 -10.253 45.430", "Si -4.769 -6.777 47.685", "Si -9.265 -5.645 45.417", "W -6.054 -9.098 47.687", "Si -6.692 -5.619 49.948", "Si -3.489 -4.489 47.685", "W -7.977 -7.943 49.948", "Si -8.617 -4.464 52.216", "Si -5.412 -3.338 49.948", "W -9.902 -6.788 52.216", "Si -7.337 -2.183 52.217", "Si -6.697 -10.242 45.411", "W -4.129 -1.014 45.426", "Si -8.618 -9.087 47.683", "Si -5.417 -7.956 45.415", "W -9.903 -11.408 47.685", "Si -2.842 -7.928 49.948", "Si -7.339 -6.800 47.684", "W -4.127 -10.253 49.948", "Si -4.767 -6.774 52.216", "Si -9.262 -5.647 49.948", "W -6.052 -9.098 52.216", "Si -3.488 -4.493 52.217", "Si -2.845 -3.311 45.418", "W -4.131 -5.633 45.433", "Si -4.768 -2.155 47.685", "Si -1.564 -1.023 45.417", "W -6.053 -4.477 47.687", "Si -6.692 -0.999 49.948", "Si -7.339 -11.420 47.685", "W -7.977 -3.323 49.948", "Si -4.767 -11.393 52.216", "Si -9.262 -10.267 49.948", "W -2.203 -2.168 52.216", "Si -3.488 -9.112 52.217", "Si -6.694 -1.000 45.411", "W -7.981 -3.321 45.428", "Si -4.769 -11.395 47.685", "Si -9.264 -10.264 45.411", "W -2.204 -2.167 47.687", "Si -6.692 -10.238 49.948", "Si -3.489 -9.110 47.686", "W -4.127 -1.014 49.948", "Si -8.617 -9.083 52.216", "Si -5.412 -7.957 49.948", "W -9.902 -11.408 52.216", "Si -7.337 -6.802 52.217", "Si -6.695 -5.622 45.413", "W -7.981 -7.943 45.430", "Si -8.618 -4.466 47.685", "Si -5.414 -3.333 45.413", "W -9.903 -6.788 47.688", "Si -2.842 -3.309 49.948", "Si -7.338 -2.179 47.685", "W -4.127 -5.633 49.948", "Si -4.767 -2.154 52.216", "Si -1.563 -1.028 49.948", "W -6.052 -4.478 52.216", "Si -7.337 -11.422 52.217"], "doped": ["Si -3.859 -9.932 7.767", "Si -5.785 -1.885 9.052", "Si -9.633 -11.513 10.412", "Si -3.859 -3.851 11.772", "Si -3.858 -1.926 13.133", "Si -1.933 -5.772 14.496", "Si -1.933 -3.846 15.857", "Si -7.707 -7.697 17.218", "Si -3.859 -6.082 7.766", "Si -9.634 -9.584 9.052", "Si -9.633 -7.664 10.412", "Si -3.859 -0.001 11.772", "Si -7.708 -9.625 13.133", "Si -1.933 -1.922 14.494", "Si -1.933 0.003 15.855", "Si -7.707 -3.845 17.218", "Si -7.709 -9.932 7.767", "Si -1.935 -1.885 9.052", "Si -5.784 -11.513 10.412", "Si -7.708 -3.851 11.772", "Si -7.708 -1.926 13.133", "Si -5.783 -5.772 14.496", "Si -5.782 -3.846 15.856", "Si -3.857 -7.697 17.219", "Si -7.709 -6.082 7.766", "Si -5.784 -9.584 9.052", "Si -5.784 -7.664 10.412", "Si -0.009 -0.001 11.772", "Si -3.858 -9.625 13.133", "Si -5.783 -1.922 14.494", "Si -5.782 0.003 15.856", "Si -3.857 -3.845 17.218", "Si -7.709 -2.233 7.766", "Si -5.784 -5.735 9.052", "Si -5.784 -3.814 10.412", "Si -3.859 -7.700 11.773", "Si -3.858 -5.775 13.134", "Si -9.632 -9.621 14.495", "Si -9.632 -7.697 15.857", "Si -3.857 0.003 17.217", "Si -3.860 -2.232 7.766", "Si -1.935 -5.735 9.052", "Si -1.934 -3.814 10.412", "Si -7.708 -7.700 11.773", "Si -7.708 -5.775 13.134", "Si -5.783 -9.621 14.495", "Si -5.782 -7.697 15.856", "Si -0.008 0.003 17.217", "H -3.859 -11.405 7.564", "H -3.859 -9.365 6.394", "H -3.859 -5.514 6.394", "H -3.860 -7.555 7.562", "H -7.709 -9.365 6.394", "H -7.709 -11.405 7.565", "H -7.709 -7.555 7.562", "H -7.709 -5.515 6.393", "H -7.709 -3.706 7.564", "H -7.709 -1.666 6.394", "H -3.860 -1.665 6.394", "H -3.859 -3.705 7.563", "Si -7.706 -5.771 18.578", "Si -5.781 -9.622 19.942", "Si -5.780 -7.696 21.300", "Si -3.856 -11.543 22.672", "Si -3.853 -9.613 24.031", "Si -5.778 -1.929 25.390", "Si -9.623 -11.548 26.741", "Si -3.858 -3.857 28.114", "Si -7.706 -1.921 18.580", "Si -5.781 -5.770 19.941", "Si -5.781 -3.844 21.301", "Si -3.855 -7.696 22.661", "Si -3.858 -5.773 24.022", "Si -9.624 -9.615 25.391", "Si -9.621 -7.683 26.746", "Si -7.702 -11.537 28.109", "Si -3.857 -5.770 18.578", "Si -9.631 -9.622 19.942", "Si -9.630 -7.695 21.299", "Si -3.854 0.004 22.670", "Si -7.702 -9.614 24.026", "Si -1.931 -1.922 25.396", "Si -5.780 -11.533 26.744", "Si -7.706 -3.865 28.112", "Si -3.857 -1.920 18.580", "Si -1.931 -5.770 19.939", "Si -1.932 -3.846 21.301", "Si -7.706 -7.694 22.660", "Si -7.706 -5.768 24.018", "Si -5.779 -9.606 25.392", "Si -5.785 -7.683 26.764", "Si -3.850 -11.541 28.094", "Si -7.706 -9.622 18.580", "Si -1.932 -1.920 19.943", "Si -1.930 0.004 21.307", "Si -7.706 -3.842 22.662", "Si -7.706 -1.922 24.031", "Si -5.785 -5.774 25.383", "Si -5.781 -3.858 26.750", "Si -3.843 -7.674 28.104", "Si -3.857 -9.622 18.580", "Si -5.781 -1.918 19.943", "Si -9.630 -11.544 21.308", "Si -3.856 -3.847 22.663", "Si -3.854 -1.925 24.028", "Si -1.930 -5.768 25.378", "Si -1.933 -3.855 26.751", "Si -7.713 -7.683 28.136", "Si -3.849 -1.923 29.453", "Si -1.923 -5.753 30.906", "Si -1.873 -3.801 32.264", "Si -7.674 -7.785 33.576", "Si -7.447 -5.825 34.820", "Si -5.841 -9.976 36.350", "Si -7.731 -9.617 29.484", "Si -1.922 -1.937 30.810", "Si -1.963 0.001 32.116", "Si -7.565 -3.821 33.562", "Si -7.596 -1.952 35.033", "Si -7.709 -1.928 29.439", "Si -5.750 -5.783 30.870", "Si -5.705 -3.796 32.154", "Si -3.892 -7.752 33.622", "Si -3.999 -5.708 34.834", "Si -9.671 -10.292 36.183", "Si -3.846 -9.605 29.436", "Si -5.787 -1.897 30.785", "Si -5.876 -0.009 32.182", "Si -3.836 -3.713 33.601", "Si -3.840 -1.708 34.932", "Sb -9.572 -5.740 36.208", "Si -3.832 -5.770 29.501", "Si -9.669 -9.607 30.855", "Si -9.645 -7.693 32.260", "Si -7.750 -11.488 33.423", "Si -7.714 -9.704 34.950", "Si -2.371 -0.843 36.551", "Si -7.698 -5.764 29.521", "Si -5.766 -9.627 30.778", "Si -5.769 -7.756 32.190", "Si -0.113 -0.036 33.565", "Si -3.921 -9.709 34.984", "Si -5.734 -1.110 36.226", "Si -4.723 -11.368 38.520", "W -2.188 -2.157 38.735", "Si -6.698 -10.242 40.843", "Si -3.484 -9.107 38.621", "W -4.141 -1.001 40.869", "Si -8.620 -9.092 43.139", "Si -5.410 -7.943 40.876", "W -9.899 -11.411 43.158", "Si -7.340 -6.803 43.141", "Si -4.746 -2.177 38.488", "W -6.061 -4.475 38.639", "Si -6.695 -0.988 40.865", "Si -7.356 -11.354 38.511", "W -7.964 -3.324 40.899", "Si -4.768 -11.391 43.144", "Si -9.251 -10.256 40.811", "W -2.199 -2.169 43.154", "Si -3.490 -9.115 43.141", "Si -4.736 -6.831 38.529", "W -6.042 -9.107 38.716", "Si -6.695 -5.642 40.868", "Si -3.518 -4.476 38.679", "W -7.988 -7.934 40.913", "Si -8.615 -4.469 43.158", "Si -5.405 -3.322 40.861", "W -9.909 -6.788 43.169", "Si -7.332 -2.177 43.147", "Si -8.602 -4.513 38.736", "W -9.896 -6.753 38.715", "Si -2.856 -3.318 40.896", "Si -7.313 -2.170 38.634", "W -4.142 -5.634 40.907", "Si -4.765 -2.151 43.133", "Si -1.558 -0.991 40.866", "W -6.055 -4.475 43.162", "Si -7.341 -11.422 43.125", "Si -8.612 -9.033 38.463", "W -9.905 -11.392 38.574", "Si -2.854 -7.949 40.883", "Si -7.331 -6.889 38.614", "W -4.116 -10.257 40.909", "Si -4.771 -6.780 43.156", "Si -9.272 -5.653 40.903", "W -6.055 -9.101 43.162", "Si -3.492 -4.490 43.149", "Si -1.131 -3.100 36.723", "Si -5.719 -5.297 36.371", "Si -2.845 -7.935 45.417", "W -4.128 -10.254 45.426", "Si -4.768 -6.777 47.685", "Si -9.263 -5.646 45.419", "W -6.053 -9.099 47.684", "Si -6.692 -5.619 49.948", "Si -3.488 -4.490 47.686", "W -7.977 -7.943 49.948", "Si -8.617 -4.464 52.216", "Si -5.412 -3.338 49.948", "W -9.902 -6.788 52.216", "Si -7.337 -2.183 52.217", "Si -6.695 -10.243 45.410", "W -4.126 -1.016 45.421", "Si -8.617 -9.087 47.684", "Si -5.415 -7.958 45.415", "W -9.902 -11.408 47.683", "Si -2.842 -7.928 49.948", "Si -7.338 -6.801 47.684", "W -4.127 -10.253 49.948", "Si -4.767 -6.774 52.216", "Si -9.262 -5.647 49.948", "W -6.052 -9.098 52.216", "Si -3.488 -4.493 52.217", "Si -2.843 -3.311 45.417", "W -4.129 -5.633 45.427", "Si -4.767 -2.155 47.685", "Si -1.562 -1.025 45.415", "W -6.052 -4.478 47.684", "Si -6.692 -0.999 49.948", "Si -7.337 -11.421 47.685", "W -7.977 -3.323 49.948", "Si -4.767 -11.393 52.216", "Si -9.262 -10.267 49.948", "W -2.203 -2.168 52.216", "Si -3.488 -9.112 52.217", "Si -6.691 -1.000 45.410", "W -7.978 -3.322 45.425", "Si -4.767 -11.395 47.686", "Si -9.262 -10.267 45.412", "W -2.202 -2.168 47.684", "Si -6.692 -10.238 49.948", "Si -3.488 -9.111 47.686", "W -4.127 -1.014 49.948", "Si -8.617 -9.083 52.216", "Si -5.412 -7.957 49.948", "W -9.902 -11.408 52.216", "Si -7.337 -6.802 52.217", "Si -6.693 -5.621 45.414", "W -7.979 -7.944 45.425", "Si -8.616 -4.465 47.686", "Si -5.412 -3.333 45.413", "W -9.902 -6.788 47.685", "Si -2.842 -3.309 49.948", "Si -7.337 -2.180 47.686", "W -4.127 -5.633 49.948", "Si -4.767 -2.154 52.216", "Si -1.563 -1.028 49.948", "W -6.052 -4.478 52.216", "Si -7.337 -11.422 52.217"]}, "notes_on_the_results": {"warnings": ["In r²SCAN a site in the first atomic layer of Si is only 0.08 eV over the interface's lowest and gives a shift of −0.03 eV, so the shift hangs on which is taken.", "In r²SCAN a site in the second atomic layer of Si is only 0.09 eV over the interface's lowest and gives a shift of −0.25 eV, so the shift hangs on which is taken.", "In r²SCAN a site about halfway to the interior of Si differs from the like site there by −0.19 eV, so that reference depends on its depth or its neighbours."]}, "run_times": ["r²SCAN relaxation in our DFT code, 28 runs (250 atoms): 320 to 813 s each on 16 vCPUs (AMD EPYC, Intel Xeon).", "search of the dopant's sites with the learned potential PET-MAD (250 atoms): 1,398 s on 16 vCPUs (AMD EPYC).", "r²SCAN single point in our DFT code, 15 runs (250 atoms): 59 to 878 s each on 16 vCPUs (AMD EPYC).", "r²SCAN single point in our DFT code, 13 runs (250 to 500 atoms): 261 to 1,302 s each on 32 vCPUs (AMD EPYC).", "run in our DFT code that needed a larger machine (250 atoms): 449 s on 16 vCPUs (AMD EPYC).", "HSE06 single point in our DFT code, 11 runs (250 atoms): 131 to 453 s each on 32 vCPUs (AMD EPYC).", "HSE06 single point in our DFT code (250 atoms): 229 s on 16 vCPUs (AMD EPYC).", "r²SCAN relaxation in our DFT code, 4 runs (500 atoms): 654 to 852 s each on 32 vCPUs (AMD EPYC, Intel Xeon).", "r²SCAN band edges of a bulk crystal in our DFT code, 2 runs (2 atoms): 5 s each on 16 vCPUs (AMD EPYC).", "HSE06 band edges of a bulk crystal in our DFT code (2 atoms): 7 s on 16 vCPUs (AMD EPYC)."]}